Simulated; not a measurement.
{"material": "amorphous Ta₀.₇Si₀.₃O₁.₄₃N₀.₆₁ on InAlAs₂", "family": "amorphous insulators on silicon, germanium and other cubic channels", "design": {"channel": "InAlAs2", "host": "Ta", "guest": "Si", "share": 0.3, "nitrogen": 0.3}, "what": "one periodic stack of amorphous Ta₀.₇Si₀.₃O₁.₄₃N₀.₆₁ and InAlAs₂(001), with two interfaces", "formula": "Al24In24Ta33As40N31O76Si14", "method": "A stack is periodic, with two abrupt interfaces on InAlAs₂(001), and has no native oxide, interlayer, hydrogen or fixed charge. Both of the channel's faces end in Al and In. The insulator has just enough extra anions to take the electrons of the faces' cut bonds. The channel is an unstrained, ordered cell of eight atoms, and not a random alloy. The insulator was melted and quenched between the faces by the learned potential PET-MAD, with every mass set to 25 u, under restraints that keep the channel whole, its back bonds free of anions, the anions apart and the film unpolarised. Then r²SCAN relaxed it for up to about eight steps at one k-point, with the channel's inner planes held, and lined up the two sides by the potentials at their atoms. The insulator's edges are medians over 6 cells of the glass alone, which PET-MAD quenched and r²SCAN relaxed. They are from PBE0 with 1/ε∞ of exact exchange, in one snapshot of PET-MAD's zero-point and 300 K vibrations. The channel's edges are HSE06's at r²SCAN's lattice, with the valence edge raised as spin–orbit coupling raises r²SCAN's. The code is our DFT code, but for the channel's lattice and spin–orbit shift and the glass's ε∞, which are VASP's.", "check_against_measurements": {"summary": "This method failed its check, against internal photoemission from one group on 12 channels and photoemission from seven groups on silicon. Between channels, a change in the insulator's conduction edge over the channel's valence edge was 0.68 eV off (root mean square), where 0.5 was allowed and predicting no change gives 0.70. A change of insulator was 0.69 eV off for electrons, against 0.64, and 0.87 for holes, against 0.92. Without silica, both were about twice as far off as predicting no change. Against internal photoemission, the conduction edges of insulators other than silica lay 0.5 eV too low on silicon, on average, and 0.5 eV too high on germanium. Barriers for holes were 0.7 eV too high on average, and Al₂O₃'s and HfO₂'s on silicon 0.9 to 2.3 eV too high. Nine of the alloy channels weren't compared, SiGe among them. The channel's gap, which the barrier for electrons subtracts, is unchecked, as are the density, the permittivity and the bonds.", "properties": {}}, "caveats": ["The potential feels no long-range field, and it sets where the ions near the interface end up, and so the interface's dipole. Melting eight pairs again in r²SCAN moved their mean barriers by up to 0.7 eV, and the standard errors leave that out.", "A stack has a gap if r²SCAN gives it over 0.3 eV at its one k-point. The others are averaged in, and the mean is unsound if they are the majority.", "By our own rule, a cell is partly crystallised if its cations' strongest Bragg peak is over half a perfect crystal's. Glassy ones have 0.15 to 0.4 of it, and some lie between.", "The hybrid's gaps of these glasses can miss those of real films by about 2 eV either way. Silica's is 9.9 eV against a measured 8.9 (Afanas'ev and Stesmans, 2000)."], "this_stack": {"electron_barrier_ev": 1.273, "hole_barrier_ev": 1.693, "r2scan_gap_at_one_k_point_ev": 1.672}, "mean_of_all_stacks": {"electron_barrier_ev": 0.884, "hole_barrier_ev": 2.088, "percent_with_a_gap": 100.0}, "partly_crystallised": false, "strongest_bragg_peak_of_the_cations": 0.186, "mean_atom_of_the_channel_faces": {"bonds_to_insulator_anions": 2.188, "bonds_to_insulator_cations": 0.125, "bonds_along_the_face": 0.0, "share_with_under_four_bonds": 0.062}, "largest_force_left_ev_angstrom": 0.126, "quench_ps": 13.8, "structure_from_learned_potential": {"lattice_angstrom": [[11.771, 0.0, 0.0], [0.0, 11.771, 0.0], [0.0, 0.0, 32.159]], "sites_fractional": [["Al", 0.0075, 0.0199, 0.465], ["In", 0.2262, 0.2111, 0.4498], ["Al", 0.9987, 0.492, 0.4601], ["In", 0.2832, 0.8054, 0.4567], ["Al", 0.5107, 0.0018, 0.4711], ["In", 0.7998, 0.299, 0.4488], ["Al", 0.5189, 0.5288, 0.4596], ["In", 0.7181, 0.732, 0.4472], ["As", 0.1153, 0.3749, 0.4125], ["As", 0.402, 0.1319, 0.4102], ["As", 0.1088, 0.8837, 0.4146], ["As", 0.3857, 0.6361, 0.4126], ["As", 0.6249, 0.3908, 0.4124], ["As", 0.8966, 0.1301, 0.4122], ["As", 0.6109, 0.8921, 0.4086], ["As", 0.8924, 0.6281, 0.4142], ["Al", 0.005, 0.2533, 0.3646], ["In", 0.2557, 0.0066, 0.3672], ["Al", 0.0053, 0.7533, 0.367], ["In", 0.2542, 0.5056, 0.3674], ["Al", 0.5059, 0.2585, 0.3655], ["In", 0.7551, 0.0061, 0.3655], ["Al", 0.5021, 0.7552, 0.3655], ["In", 0.7591, 0.5092, 0.3642], ["As", 0.1142, 0.125, 0.3203], ["As", 0.3858, 0.375, 0.3203], ["As", 0.1142, 0.625, 0.3203], ["As", 0.3858, 0.875, 0.3203], ["As", 0.6142, 0.125, 0.3203], ["As", 0.8858, 0.375, 0.3203], ["As", 0.6142, 0.625, 0.3203], ["As", 0.8858, 0.875, 0.3203], ["Al", 0.0, 0.0, 0.2745], ["In", 0.25, 0.25, 0.2745], ["Al", 0.0, 0.5, 0.2745], ["In", 0.25, 0.75, 0.2745], ["Al", 0.5, 0.0, 0.2745], ["In", 0.75, 0.25, 0.2745], ["Al", 0.5, 0.5, 0.2745], ["In", 0.75, 0.75, 0.2745], ["As", 0.1142, 0.375, 0.2288], ["As", 0.3858, 0.125, 0.2288], ["As", 0.1142, 0.875, 0.2288], ["As", 0.3858, 0.625, 0.2288], ["As", 0.6142, 0.375, 0.2288], ["As", 0.8858, 0.125, 0.2288], ["As", 0.6142, 0.875, 0.2288], ["As", 0.8858, 0.625, 0.2288], ["Al", 0.0, 0.25, 0.183], ["In", 0.25, 0.0, 0.183], ["Al", 0.0, 0.75, 0.183], ["In", 0.25, 0.5, 0.183], ["Al", 0.5, 0.25, 0.183], ["In", 0.75, 0.0, 0.183], ["Al", 0.5, 0.75, 0.183], ["In", 0.75, 0.5, 0.183], ["As", 0.1142, 0.125, 0.1373], ["As", 0.3858, 0.375, 0.1373], ["As", 0.1142, 0.625, 0.1373], ["As", 0.3858, 0.875, 0.1373], ["As", 0.6142, 0.125, 0.1373], ["As", 0.8858, 0.375, 0.1373], ["As", 0.6142, 0.625, 0.1373], ["As", 0.8858, 0.875, 0.1373], ["Al", 0.999, 0.0049, 0.0934], ["In", 0.2507, 0.2513, 0.0895], ["Al", 0.9856, 0.5135, 0.0921], ["In", 0.2499, 0.7487, 0.0933], ["Al", 0.4974, 0.0016, 0.0919], ["In", 0.7476, 0.2546, 0.0912], ["Al", 0.4998, 0.4985, 0.0897], ["In", 0.747, 0.7473, 0.0906], ["As", 0.0964, 0.3838, 0.0501], ["As", 0.4022, 0.1372, 0.0448], ["As", 0.1258, 0.8899, 0.0495], ["As", 0.3519, 0.6011, 0.0464], ["As", 0.6187, 0.3772, 0.0436], ["As", 0.88, 0.1181, 0.0479], ["As", 0.5886, 0.8531, 0.0472], ["As", 0.8795, 0.6353, 0.0392], ["Al", 0.983, 0.2619, 0.0058], ["In", 0.2867, 0.9863, 0.0059], ["Al", 0.0026, 0.7881, 0.0031], ["In", 0.1636, 0.5271, 0.9944], ["Al", 0.5221, 0.2447, 0.9872], ["In", 0.7215, 0.9957, 0.0125], ["Al", 0.4457, 0.733, 0.0021], ["In", 0.7569, 0.4802, 0.9907], ["N", 0.6749, 0.7154, 0.6589], ["O", 0.6757, 0.2326, 0.7189], ["Ta", 0.0503, 0.5867, 0.8027], ["O", 0.5494, 0.9843, 0.7253], ["Ta", 0.8415, 0.833, 0.819], ["O", 0.3854, 0.3488, 0.8263], ["O", 0.0697, 0.1097, 0.7436], ["Ta", 0.1828, 0.0169, 0.714], ["N", 0.4725, 0.4638, 0.89], ["N", 0.7408, 0.905, 0.783], ["N", 0.7795, 0.6907, 0.8327], ["Ta", 0.4363, 0.8243, 0.9144], ["O", 0.5978, 0.2869, 0.8471], ["O", 0.1012, 0.5742, 0.487], ["N", 0.8155, 0.392, 0.8738], ["N", 0.9052, 0.3901, 0.4914], ["O", 0.8891, 0.6033, 0.5245], ["Ta", 0.2581, 0.1755, 0.6159], ["O", 0.6525, 0.5349, 0.8496], ["O", 0.617, 0.1149, 0.7917], ["Ta", 0.2178, 0.5716, 0.7028], ["N", 0.283, 0.1884, 0.887], ["Ta", 0.8259, 0.9825, 0.5518], ["O", 0.0876, 0.4241, 0.8239], ["O", 0.2136, 0.2341, 0.8082], ["Ta", 0.8332, 0.6764, 0.6561], ["N", 0.2444, 0.4763, 0.9386], ["O", 0.8468, 0.654, 0.5983], ["O", 0.8819, 0.3228, 0.5853], ["Si", 0.3744, 0.1035, 0.9162], ["O", 0.1791, 0.68, 0.8227], ["O", 0.316, 0.7687, 0.881], ["Ta", 0.7386, 0.534, 0.7958], ["N", 0.8755, 0.1391, 0.645], ["O", 0.0839, 0.1901, 0.976], ["O", 0.4565, 0.3782, 0.9759], ["N", 0.4258, 0.9729, 0.9026], ["N", 0.1383, 0.083, 0.485], ["O", 0.8785, 0.9251, 0.603], ["N", 0.5469, 0.8956, 0.6331], ["O", 0.6167, 0.0856, 0.8738], ["Si", 0.0772, 0.8851, 0.7916], ["O", 0.5472, 0.1407, 0.4948], ["Ta", 0.7049, 0.0321, 0.7512], ["Si", 0.5299, 0.7574, 0.5096], ["O", 0.6697, 0.0196, 0.5608], ["O", 0.5364, 0.3282, 0.5644], ["Ta", 0.8861, 0.9749, 0.9221], ["Si", 0.3253, 0.2285, 0.8375], ["O", 0.7412, 0.3717, 0.781], ["Ta", 0.2509, 0.0222, 0.5215], ["O", 0.0268, 0.5775, 0.868], ["O", 0.5728, 0.8842, 0.4974], ["O", 0.9095, 0.7982, 0.6721], ["Ta", 0.985, 0.4615, 0.7242], ["O", 0.236, 0.1241, 0.6687], ["N", 0.3856, 0.7217, 0.6278], ["O", 0.2736, 0.3426, 0.6088], ["Ta", 0.0017, 0.6671, 0.9196], ["Si", 0.2766, 0.7976, 0.652], ["N", 0.8464, 0.6976, 0.9191], ["Ta", 0.88, 0.4428, 0.5463], ["O", 0.2008, 0.0784, 0.5748], ["O", 0.8906, 0.3469, 0.9744], ["O", 0.0783, 0.3453, 0.7511], ["O", 0.5226, 0.7719, 0.7173], ["O", 0.2321, 0.8522, 0.6083], ["N", 0.756, 0.9613, 0.6957], ["Ta", 0.468, 0.646, 0.7597], ["O", 0.3267, 0.2078, 0.517], ["N", 0.0556, 0.3, 0.9001], ["O", 0.3634, 0.9788, 0.4783], ["N", 0.6295, 0.5927, 0.7618], ["O", 0.0485, 0.9822, 0.6746], ["O", 0.4555, 0.652, 0.9554], ["Si", 0.6191, 0.4238, 0.5874], ["N", 0.9079, 0.5411, 0.7747], ["O", 0.5888, 0.7665, 0.8982], ["Ta", 0.6526, 0.3921, 0.8868], ["O", 0.0466, 0.0401, 0.9069], ["N", 0.7377, 0.9746, 0.947], ["Ta", 0.3992, 0.9128, 0.7387], ["Ta", 0.1013, 0.6171, 0.5429], ["Si", 0.9692, 0.1132, 0.7774], ["Si", 0.7837, 0.2766, 0.7477], ["Si", 0.1949, 0.7797, 0.8562], ["O", 0.3856, 0.8488, 0.9738], ["O", 0.4687, 0.2902, 0.6723], ["O", 0.8991, 0.5526, 0.6836], ["Si", 0.9348, 0.2023, 0.6043], ["O", 0.853, 0.9075, 0.8707], ["O", 0.2599, 0.4951, 0.8615], ["N", 0.8426, 0.1382, 0.9113], ["N", 0.3056, 0.8909, 0.6901], ["O", 0.4091, 0.1326, 0.6026], ["O", 0.7986, 0.8138, 0.539], ["O", 0.556, 0.5368, 0.6035], ["Si", 0.0984, 0.3028, 0.7979], ["O", 0.7185, 0.4559, 0.5542], ["O", 0.8718, 0.3469, 0.7185], ["N", 0.6894, 0.2934, 0.9329], ["O", 0.9762, 0.9831, 0.7992], ["O", 0.2149, 0.8681, 0.5264], ["N", 0.3699, 0.5708, 0.7221], ["O", 0.4806, 0.1719, 0.9377], ["N", 0.1203, 0.4562, 0.6744], ["Si", 0.8802, 0.7154, 0.5544], ["Ta", 0.1243, 0.3949, 0.6181], ["O", 0.6717, 0.3651, 0.6286], ["Ta", 0.5325, 0.017, 0.5954], ["N", 0.3036, 0.0322, 0.7536], ["O", 0.095, 0.7777, 0.892], ["O", 0.4635, 0.4061, 0.4863], ["Ta", 0.1256, 0.4511, 0.8919], ["O", 0.405, 0.9499, 0.5612], ["O", 0.4282, 0.5681, 0.8115], ["O", 0.8992, 0.9805, 0.4988], ["Ta", 0.1343, 0.1622, 0.921], ["Ta", 0.623, 0.8641, 0.6843], ["O", 0.1217, 0.8826, 0.7458], ["N", 0.5939, 0.6491, 0.4836], ["O", 0.169, 0.8946, 0.8293], ["N", 0.8353, 0.1431, 0.7609], ["Ta", 0.3417, 0.792, 0.5677], ["O", 0.2471, 0.6494, 0.5588], ["O", 0.0154, 0.7485, 0.557], ["O", 0.2695, 0.076, 0.9503], ["O", 0.6822, 0.5331, 0.9299], ["O", 0.1896, 0.7008, 0.6702], ["O", 0.954, 0.8837, 0.9655], ["O", 0.4285, 0.139, 0.8298], ["O", 0.3885, 0.7508, 0.5059], ["N", 0.0462, 0.4865, 0.5728], ["Ta", 0.4701, 0.2692, 0.5151], ["Ta", 0.6737, 0.1236, 0.9274], ["N", 0.5231, 0.7482, 0.5629], ["O", 0.9068, 0.1198, 0.5634], ["N", 0.1178, 0.5734, 0.7491], ["Si", 0.3898, 0.475, 0.8456], ["Ta", 0.5398, 0.6952, 0.6169], ["O", 0.6319, 0.139, 0.9889], ["Ta", 0.4075, 0.495, 0.942], ["Ta", 0.6094, 0.2527, 0.6647], ["Si", 0.5648, 0.157, 0.8344], ["O", 0.3934, 0.7894, 0.778], ["O", 0.9984, 0.2136, 0.8109], ["O", 0.6068, 0.1193, 0.6337], ["O", 0.9906, 0.7714, 0.7994], ["Ta", 0.8766, 0.2993, 0.9148], ["N", 0.0748, 0.2447, 0.614], ["O", 0.0819, 0.689, 0.9743], ["Ta", 0.897, 0.9872, 0.6593], ["Ta", 0.7095, 0.6598, 0.8896], ["O", 0.0258, 0.5099, 0.9378]]}, "structure_after_r2scan": {"lattice_angstrom": [[11.771, 0.0, 0.0], [0.0, 11.771, 0.0], [0.0, 0.0, 32.159]], "sites_fractional": [["Al", 0.0077, 0.0105, 0.463], ["In", 0.2249, 0.2048, 0.4515], ["Al", 0.9942, 0.4845, 0.4596], ["In", 0.2804, 0.7935, 0.4563], ["Al", 0.5098, 0.9892, 0.471], ["In", 0.7944, 0.2877, 0.4482], ["Al", 0.5214, 0.5185, 0.4585], ["In", 0.729, 0.7377, 0.4586], ["As", 0.1151, 0.3683, 0.4129], ["As", 0.4, 0.1272, 0.4108], ["As", 0.11, 0.8761, 0.414], ["As", 0.3867, 0.6304, 0.4124], ["As", 0.6247, 0.3835, 0.4109], ["As", 0.8964, 0.1248, 0.4111], ["As", 0.617, 0.8839, 0.4113], ["As", 0.89, 0.6284, 0.4165], ["Al", 0.0035, 0.2516, 0.3645], ["In", 0.2539, 0.004, 0.3673], ["Al", 0.002, 0.7491, 0.3671], ["In", 0.2517, 0.5019, 0.3676], ["Al", 0.5023, 0.2545, 0.3654], ["In", 0.7523, 0.0026, 0.3658], ["Al", 0.5035, 0.7533, 0.3665], ["In", 0.7594, 0.5102, 0.3654], ["As", 0.1142, 0.125, 0.3203], ["As", 0.3858, 0.375, 0.3203], ["As", 0.1142, 0.625, 0.3203], ["As", 0.3858, 0.875, 0.3203], ["As", 0.6142, 0.125, 0.3203], ["As", 0.8858, 0.375, 0.3203], ["As", 0.6142, 0.625, 0.3203], ["As", 0.8858, 0.875, 0.3203], ["Al", 0.0, 0.0, 0.2745], ["In", 0.25, 0.25, 0.2745], ["Al", 0.0, 0.5, 0.2745], ["In", 0.25, 0.75, 0.2745], ["Al", 0.5, 0.0, 0.2745], ["In", 0.75, 0.25, 0.2745], ["Al", 0.5, 0.5, 0.2745], ["In", 0.75, 0.75, 0.2745], ["As", 0.1142, 0.375, 0.2288], ["As", 0.3858, 0.125, 0.2288], ["As", 0.1142, 0.875, 0.2288], ["As", 0.3858, 0.625, 0.2288], ["As", 0.6142, 0.375, 0.2288], ["As", 0.8858, 0.125, 0.2288], ["As", 0.6142, 0.875, 0.2288], ["As", 0.8858, 0.625, 0.2288], ["Al", 0.0, 0.25, 0.183], ["In", 0.25, 0.0, 0.183], ["Al", 0.0, 0.75, 0.183], ["In", 0.25, 0.5, 0.183], ["Al", 0.5, 0.25, 0.183], ["In", 0.75, 0.0, 0.183], ["Al", 0.5, 0.75, 0.183], ["In", 0.75, 0.5, 0.183], ["As", 0.1142, 0.125, 0.1373], ["As", 0.3858, 0.375, 0.1373], ["As", 0.1142, 0.625, 0.1373], ["As", 0.3858, 0.875, 0.1373], ["As", 0.6142, 0.125, 0.1373], ["As", 0.8858, 0.375, 0.1373], ["As", 0.6142, 0.625, 0.1373], ["As", 0.8858, 0.875, 0.1373], ["Al", 0.0006, 0.0027, 0.0929], ["In", 0.2516, 0.25, 0.0896], ["Al", 0.9883, 0.5103, 0.0913], ["In", 0.2512, 0.7469, 0.0932], ["Al", 0.4987, 0.999, 0.0914], ["In", 0.7479, 0.2538, 0.0912], ["Al", 0.5006, 0.497, 0.0893], ["In", 0.7482, 0.7453, 0.0903], ["As", 0.0971, 0.3773, 0.0493], ["As", 0.4001, 0.133, 0.0445], ["As", 0.1248, 0.8847, 0.0487], ["As", 0.3505, 0.5965, 0.0461], ["As", 0.6157, 0.3719, 0.0426], ["As", 0.8784, 0.1148, 0.0477], ["As", 0.5875, 0.8478, 0.0465], ["As", 0.8786, 0.6296, 0.0386], ["Al", 0.9824, 0.2548, 0.0049], ["In", 0.2869, 0.9782, 0.0053], ["Al", 0.0023, 0.7803, 0.0027], ["In", 0.1656, 0.5196, 0.9933], ["Al", 0.516, 0.2323, 0.9868], ["In", 0.7213, 0.9913, 0.0122], ["Al", 0.4461, 0.7259, 0.0012], ["In", 0.7567, 0.4718, 0.9895], ["N", 0.6747, 0.6969, 0.6597], ["O", 0.6739, 0.2156, 0.7182], ["Ta", 0.0484, 0.5729, 0.8024], ["O", 0.5513, 0.9672, 0.7239], ["Ta", 0.8418, 0.8204, 0.8184], ["O", 0.3888, 0.3342, 0.8244], ["O", 0.0693, 0.0924, 0.7427], ["Ta", 0.1834, 0.001, 0.7133], ["N", 0.4711, 0.4535, 0.8888], ["N", 0.7413, 0.8906, 0.7815], ["N", 0.7808, 0.6779, 0.8317], ["Ta", 0.4349, 0.8144, 0.9133], ["O", 0.597, 0.2725, 0.8467], ["O", 0.1011, 0.5607, 0.4868], ["N", 0.8142, 0.3803, 0.872], ["N", 0.9025, 0.3792, 0.4897], ["O", 0.8917, 0.5863, 0.5226], ["Ta", 0.2645, 0.1621, 0.6157], ["O", 0.6522, 0.5243, 0.8485], ["O", 0.6167, 0.0999, 0.7911], ["Ta", 0.2172, 0.5525, 0.7029], ["N", 0.2824, 0.1785, 0.8858], ["Ta", 0.8278, 0.9684, 0.549], ["O", 0.0804, 0.4095, 0.8238], ["O", 0.2136, 0.2241, 0.8066], ["Ta", 0.8318, 0.6574, 0.6531], ["N", 0.2462, 0.4708, 0.9371], ["O", 0.8318, 0.6436, 0.5945], ["O", 0.8794, 0.301, 0.5822], ["Si", 0.3726, 0.0935, 0.9151], ["O", 0.1776, 0.6652, 0.8227], ["O", 0.3142, 0.756, 0.8804], ["Ta", 0.7372, 0.5205, 0.795], ["N", 0.8726, 0.1145, 0.6409], ["O", 0.0822, 0.1798, 0.9758], ["O", 0.4546, 0.3664, 0.9742], ["N", 0.4214, 0.9622, 0.9013], ["N", 0.1369, 0.0719, 0.4849], ["O", 0.8749, 0.9027, 0.5989], ["N", 0.553, 0.8759, 0.6315], ["O", 0.6161, 0.0713, 0.8733], ["Si", 0.076, 0.8693, 0.7907], ["O", 0.5468, 0.1287, 0.4945], ["Ta", 0.7055, 0.0185, 0.7508], ["Si", 0.5236, 0.7413, 0.51], ["O", 0.6711, 0.0036, 0.5592], ["O", 0.5342, 0.3169, 0.5634], ["Ta", 0.8846, 0.964, 0.9213], ["Si", 0.3248, 0.2162, 0.8362], ["O", 0.7402, 0.3576, 0.7797], ["Ta", 0.248, 0.0085, 0.5214], ["O", 0.0257, 0.5647, 0.868], ["O", 0.5664, 0.869, 0.4985], ["O", 0.9104, 0.7787, 0.6679], ["Ta", 0.9811, 0.4461, 0.723], ["O", 0.2381, 0.1065, 0.6676], ["N", 0.3822, 0.7063, 0.628], ["O", 0.2728, 0.329, 0.6085], ["Ta", 0.0013, 0.6561, 0.9195], ["Si", 0.2724, 0.7796, 0.6524], ["N", 0.8449, 0.6843, 0.9186], ["Ta", 0.8784, 0.4258, 0.5453], ["O", 0.2029, 0.0679, 0.5747], ["O", 0.8891, 0.3385, 0.9735], ["O", 0.0712, 0.3291, 0.7509], ["O", 0.5188, 0.7558, 0.7158], ["O", 0.2258, 0.832, 0.6088], ["N", 0.7579, 0.9449, 0.6945], ["Ta", 0.4661, 0.6303, 0.7589], ["O", 0.3249, 0.1998, 0.517], ["N", 0.0535, 0.2888, 0.8998], ["O", 0.3622, 0.9665, 0.4791], ["N", 0.6284, 0.5796, 0.7611], ["O", 0.047, 0.9657, 0.6729], ["O", 0.4559, 0.6436, 0.9549], ["Si", 0.6173, 0.409, 0.5876], ["N", 0.9072, 0.5267, 0.7729], ["O", 0.5881, 0.757, 0.8968], ["Ta", 0.652, 0.3808, 0.8855], ["O", 0.0451, 0.03, 0.9064], ["N", 0.7359, 0.9652, 0.9466], ["Ta", 0.4007, 0.8955, 0.7376], ["Ta", 0.0969, 0.6024, 0.5426], ["Si", 0.969, 0.0976, 0.7768], ["Si", 0.7823, 0.2621, 0.7464], ["Si", 0.1937, 0.7669, 0.8555], ["O", 0.3852, 0.841, 0.9729], ["O", 0.4638, 0.2659, 0.6697], ["O", 0.8959, 0.5337, 0.681], ["Si", 0.9351, 0.1836, 0.6021], ["O", 0.8494, 0.8963, 0.8698], ["O", 0.2568, 0.4738, 0.8592], ["N", 0.8416, 0.127, 0.9103], ["N", 0.3026, 0.8751, 0.6895], ["O", 0.4133, 0.117, 0.6009], ["O", 0.7968, 0.7939, 0.5297], ["O", 0.5547, 0.5209, 0.6048], ["Si", 0.095, 0.2886, 0.7978], ["O", 0.718, 0.4418, 0.5548], ["O", 0.8689, 0.3309, 0.7161], ["N", 0.6914, 0.2843, 0.9316], ["O", 0.9745, 0.9668, 0.7981], ["O", 0.2113, 0.8559, 0.5268], ["N", 0.371, 0.5524, 0.7208], ["O", 0.4799, 0.1597, 0.9369], ["N", 0.1171, 0.4401, 0.6744], ["Si", 0.876, 0.6999, 0.5512], ["Ta", 0.1233, 0.3792, 0.6177], ["O", 0.6697, 0.3448, 0.6279], ["Ta", 0.5353, 0.9995, 0.5943], ["N", 0.3064, 0.0166, 0.7516], ["O", 0.0928, 0.7662, 0.8909], ["O", 0.4643, 0.3934, 0.484], ["Ta", 0.1236, 0.4386, 0.8911], ["O", 0.4043, 0.9302, 0.5632], ["O", 0.4258, 0.5539, 0.8105], ["O", 0.8978, 0.9658, 0.4953], ["Ta", 0.1325, 0.1514, 0.9209], ["Ta", 0.6259, 0.8468, 0.6838], ["O", 0.1216, 0.8672, 0.7448], ["N", 0.5928, 0.638, 0.4837], ["O", 0.1686, 0.881, 0.8279], ["N", 0.8358, 0.1292, 0.7597], ["Ta", 0.338, 0.7742, 0.5683], ["O", 0.2427, 0.6319, 0.5593], ["O", 0.0104, 0.7341, 0.5564], ["O", 0.2689, 0.069, 0.9499], ["O", 0.6791, 0.522, 0.9288], ["O", 0.1867, 0.6829, 0.6713], ["O", 0.9531, 0.8739, 0.9646], ["O", 0.4274, 0.1251, 0.829], ["O", 0.3823, 0.7372, 0.5064], ["N", 0.0418, 0.4705, 0.5728], ["Ta", 0.4695, 0.2583, 0.5138], ["Ta", 0.6724, 0.1138, 0.9269], ["N", 0.5157, 0.7264, 0.5629], ["O", 0.9136, 0.1007, 0.5604], ["N", 0.1182, 0.5555, 0.7494], ["Si", 0.3882, 0.4596, 0.8444], ["Ta", 0.5369, 0.6806, 0.6177], ["O", 0.6318, 0.1338, 0.9881], ["Ta", 0.4088, 0.486, 0.9411], ["Ta", 0.6065, 0.2336, 0.664], ["Si", 0.5637, 0.1424, 0.834], ["O", 0.3917, 0.7736, 0.7771], ["O", 0.9991, 0.1952, 0.8111], ["O", 0.6077, 0.0983, 0.6339], ["O", 0.9901, 0.7556, 0.7984], ["Ta", 0.8732, 0.2883, 0.9139], ["N", 0.0716, 0.2311, 0.6142], ["O", 0.0812, 0.6803, 0.974], ["Ta", 0.8969, 0.9644, 0.6568], ["Ta", 0.7077, 0.6492, 0.8887], ["O", 0.028, 0.4992, 0.9379]]}, "definitions": "The barrier for holes is the channel's valence edge less the insulator's, and that for electrons is the insulator's conduction edge less the channel's. By our own rule, the glass's valence edge passes over one filled level for every 20 anions, which in oxides usually puts it 0.2 to 0.7 eV under the highest, and with nitrogen can put it further. Its conduction edge passes over up to as many empty levels that are spread over fewer than ten atoms.", "run_times": ["r²SCAN and HSE06 on the channel's crystal in our DFT code (8 atoms): 322 s on 16 vCPUs (Intel Xeon).", "melt, quench and vibrations of the glass with PET-MAD, 6 runs (104 atoms): 2,142 to 2,829 s each on 4 vCPUs (AMD EPYC).", "r²SCAN relaxation of the glass in our DFT code, 6 runs (104 atoms): 184 to 1,040 s each on 16 vCPUs (AMD EPYC, Intel Xeon).", "levels of the glass in our DFT code, once with HSE06 and twice with dielectric-dependent PBE0, 6 runs (104 atoms): 223 to 390 s each on 16 vCPUs (AMD EPYC, Intel Xeon).", "melt and quench of the insulator on the channel with PET-MAD, 10 runs (242 atoms): 664 to 1,554 s each on 16 vCPUs (AMD EPYC, Intel Xeon).", "r²SCAN relaxation of the stack in our DFT code, 10 runs (242 atoms): 220 to 844 s each on 16 vCPUs (AMD EPYC, Intel Xeon)."]}